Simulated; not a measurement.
{"formula": "CsCaRhF6", "space_group": "Imma", "property": "refractive index and optical absorption", "method": {"name": "r²SCAN by independent particles, moved to HSE06's gap, without excitons, local fields, phonons or spin–orbit coupling", "program": "dft"}, "notes": ["If this gap lies between the filled and the empty d levels of Rh, excitations within that shell can absorb light far below it.", "The onsets share the error of HSE06's gap. In our tests on 13 compounds of Ru, Rh or Os without moments, to which it gave under 2.3 eV, HSE06's gap was always wider than the measured one, by 0.35 eV on average.", "The remaining notes are on the crystal's structure and ground state.", "In our tests on compounds of Rh, Ir, Pd, Pt or Au with oxygen or a halogen, the gap in r²SCAN was typically 30 to 50% narrower than HSE06's, which may itself be too wide."], "caution": "Some of these results are doubtful; see the notes after them.", "values": {"refractive_index_at_long_wavelengths": 1.55, "electronic_permittivity": 2.4, "refractive_index_at_589_nm": 1.57, "refractive_index_at_589_nm_by_polarisation": {"along a": 1.64, "along b": 1.54, "along c": 1.54}, "birefringence_at_long_wavelengths": 0.073, "birefringence_at_589_nm": 0.104, "abbe_number": 29, "onset_of_direct_absorption_at_1_per_μm_eV": 3.62, "onset_above_band_gap_eV": 0.26, "onset_of_direct_absorption_at_10_per_μm_eV": 3.9, "direct_absorption_at_589_nm_per_μm": 0, "efficiency_of_an_ideal_solar_cell_0.5_μm_thick_by_direct_absorption_percent": 0.7}, "structure": {"cell": {"a": 7.553, "b": 7.903, "c": 10.881}, "sites": [["Cs", "4e", 0, 0.25, 0.6197], ["Ca", "4a", 0, 0, 0], ["Rh", "4c", 0.25, 0.25, 0.25], ["F", "4e", 0, 0.25, 0.3073], ["F", "4e", 0, 0.25, 0.9083], ["F", "16j", 0.2228, 0.0703, 0.1257]], "relaxed_in": "r²SCAN", "starting_structure": "a calculated one from the Alexandria database"}, "ground_state": {"method": "r²SCAN", "program": "dft", "energy_above_hull_meV_per_atom": 19, "magnetic_order": "none"}, "notes_on_the_results": {"notes": ["The shift to HSE06's gap, of 1.84 eV, is probably set by d or f levels. It would then be false for the other transitions, and this spectrum far from the real one.", "Every transition is moved up by 1.84 eV, which makes the least direct gap 3.41 eV, as in HSE06. The band gap in HSE06 is 3.37 eV, and without phonons nothing is absorbed between the two.", "The transition across r²SCAN's least direct gap, at Γ, is forbidden or nearly so: its Kane energy 2|p|²/m is under 0.01 eV. No transition at that point up to 3.0 eV higher has a mean Kane energy of 1 eV.", "Some polarisation reaches 1 per μm at 3.59 eV, and at 4.77 eV all of them do, a spread of 1.18 eV. By axis, it is first reached at 3.59 eV along a, 4.77 eV along b and 4.75 eV along c.", "Up to 10 eV, the mean ε₂, smoothed by 0.1 eV, has peaks of 0.98 at 4.0 eV, 0.69 at 7.3 eV, 1.7 at 8.3 eV and 3.6 at 9.2 eV.", "The shift exceeds the gap that it corrects, so the strength of the absorption near the edge is uncertain.", "Spin–orbit coupling, which is left out, narrows the band gap by 0.05 eV, and may move the onsets by as much."], "on_the_method": {"known_error": "In our test on pyrite, in which so large a shift was set by d levels, this method put the edge of absorption over 1 eV too high."}}, "run_times": {"this_property": ["HSE06 single point with band energies (18 atoms, 3×3×3 k-mesh, bands at 5 k-points): 39 s on 16 vCPUs (Intel Xeon).", "r²SCAN single point with independent-particle optics (18 atoms, 72 k-points, 36-point k-mesh for the optics, 163 bands, k·p interpolation between the k-points): 2.4 min on 4 vCPUs (Intel Xeon).", "r²SCAN single point with independent-particle optics (18 atoms, 72 k-points, 1 k-point for the optics, 48 empty bands): 39 s on 4 vCPUs (Intel Xeon).", "Together these used 22 vCPU-minutes."]}}